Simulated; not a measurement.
{"material": "amorphous SiO₂/largely crystalline HfO₂ with an oxide layer of 75% Sr and 25% Ge", "family": "dipole layers between amorphous silica and largely crystalline hafnia", "design": {"dopant": "Ge", "codopant": "Sr", "share": 75}, "added_cations_1e14_per_cm2": {"Ge": 1.81, "Sr": 5.44}, "method": "Learned potentials made this structure. NEP89 quenched the two films, and PET-MAD relaxed them, and then, with every mass set to 25 u, melted the middle of the stack at 5000 K, held it at 3200 K for 4.5 ps, cooled it to 1400 K in 9 ps and then to 100 K, and relaxed it. r²SCAN at 500 eV (PAW, Γ point, dipole correction) then relaxed it for up to 12 steps, towards 0.12 eV/Å. Atoms tagged 0 stayed where the potentials put them, and those tagged 2 moved as one body. The undoped stacks' and crystalline oxides' values were calculated beforehand in the DFT code, with the same PAW files. A threshold shift is the vacuum step of a blank, which is the same stack with a layer of HfO₂, less this stack's.", "check_against_measurements": "This method missed its check: for six elements, differences between mean shifts were 0.32 V off, where 0.25 was allowed and predicting no change gives 0.44. That supports a large change's direction, and not its size. The other quantities are unchecked. No measured shift was compared for Ge. Measured with Sr alone, in other stacks: the most negative of five caps of unknown dose (Kirsch et al., Applied Physics Letters, 2008), whose shifts were 0.25 to 0.6 V in size (Sivasubramani et al., VLSI Symposium 2007).", "limits": "There is no silicon channel, gate metal or fixed charge, and the layer was put at the interface by hand. The potentials have no explicit long-range electrostatics. PET-MAD's energies favour large dipoles more than r²SCAN's do, so it probably exaggerates differences between layers. The slab's free faces can set its gap. The melt's height is fixed by an assumed volume for each oxide, which the added thickness mostly repeats.", "note": "This is one small glass. Its step scatters from glass to glass by 0.6 to 1.2 V, depending on the layer, so only the mean of many is a prediction. A state's shares are as the DFT code divides it among the atoms, and another division would give other shares.", "zero_of_the_shifts": "The blank only adds HfO₂ to HfO₂, which should shift nothing, yet its vacuum step lies 0.26 ± 0.05 V from that of the stack with no layer, for an unknown cause. So the zero of these shifts is unsure by about that much, and those from the blank were mostly more negative than the measured ones.", "threshold_shift_of_all_cells_V": {"mean": -0.923, "standard_error": 0.083, "cells": 128, "mean_from_the_stack_with_no_layer": -0.659}, "r2SCAN": {"vacuum_step_hafnia_less_silica_eV": -2.418, "slab_gap_eV": 2.483, "highest_filled_state_shares": {"Si": 0.02, "O": 0.95, "Hf": 0.0, "Sr": 0.02, "Ge": 0.0}, "lowest_empty_state_shares": {"Si": 0.0, "O": 0.4, "Hf": 0.6, "Sr": 0.0, "Ge": 0.0}, "threshold_shift_V": 1.022, "largest_force_left_eV_per_angstrom": 0.174, "dopants": {"Ge": {"effective_coordination_number": 4.76, "oxygen_bond_angstrom": 1.832, "share_of_its_oxygens_on_Si": 0.5, "share_of_its_oxygens_on_Hf": 0.4}, "Sr": {"effective_coordination_number": 5.03, "oxygen_bond_angstrom": 2.545, "share_of_its_oxygens_on_Si": 0.6, "share_of_its_oxygens_on_Hf": 0.4}}, "Si_O_Si_bridges": 40, "oxygens_on_one_Si": 16, "O_O_bonds": 0}, "structure_from_the_learned_potentials": {"cell_angstrom": [10.5, 10.5, 29.0], "elements": "Si O O Si O O O O O O O O O O Si O O O O Si O Si O Si O O O Si O O Si O Si Si O O O O O Si O O Si Si Si Si Si O O O O O O Si Si O O O Si Si Si Si O O O O O O Si Si O O O O Hf O O Hf Hf O O Hf O O O O O Hf Hf O O Hf Hf O O Hf O O O O O Hf O O O Hf Hf Hf O O Hf O O O Hf O O O O O O O O Hf O Hf Hf Hf Hf O O O O O O O O Hf Hf Hf Hf O O O O Sr O O O O O O Sr Sr O O Sr Ge O Sr Sr Ge", "tags": "100111110011010010000000101011011001100100010100000110010011110011111001221221222221111112221121211121212221121212221122112211212111221212221111111111111111111111", "positions_angstrom": [[5.656, 5.554, 9.939], [6.033, 1.217, 6.33], [3.886, 8.082, 8.646], [3.464, 7.556, 14.892], [10.446, 2.336, 11.264], [9.906, 7.234, 11.094], [0.091, 0.657, 9.26], [6.952, 6.383, 10.29], [4.447, 2.524, 8.056], [1.002, 2.716, 5.293], [4.907, 7.783, 15.659], [7.791, 2.541, 11.722], [8.086, 0.843, 8.015], [1.624, 7.987, 9.885], [3.244, 1.565, 8.586], [6.092, 9.52, 7.862], [1.294, 5.966, 11.746], [9.304, 9.105, 8.064], [6.905, 5.936, 6.058], [1.547, 9.244, 5.897], [5.449, 5.414, 8.309], [9.769, 4.477, 8.525], [0.288, 3.91, 7.425], [2.596, 6.413, 6.02], [7.388, 7.449, 15.877], [10.462, 9.365, 5.617], [8.528, 10.171, 10.468], [6.982, 0.121, 7.032], [4.124, 4.117, 16.517], [5.488, 1.543, 10.916], [2.14, 1.703, 5.908], [9.312, 4.61, 11.788], [2.671, 4.77, 16.105], [4.805, 9.402, 8.833], [7.857, 9.764, 5.964], [8.916, 3.39, 9.395], [1.222, 0.232, 11.75], [8.753, 5.523, 7.835], [1.642, 5.239, 5.422], [6.148, 2.886, 11.573], [5.622, 3.816, 6.157], [9.032, 7.354, 6.001], [8.516, 5.862, 6.271], [6.231, 8.49, 16.263], [4.952, 2.414, 6.506], [0.951, 1.217, 10.516], [9.152, 8.893, 6.429], [4.192, 6.049, 6.0], [2.104, 0.169, 5.356], [2.278, 7.878, 5.315], [9.487, 4.816, 5.41], [2.413, 1.866, 10.004], [3.79, 0.204, 12.235], [5.515, 5.344, 6.673], [2.284, 7.912, 8.397], [5.309, 9.463, 10.386], [2.138, 6.531, 7.575], [2.01, 1.713, 7.544], [9.101, 10.449, 9.012], [1.028, 7.585, 11.313], [10.302, 5.649, 11.094], [9.077, 3.187, 10.987], [3.814, 0.082, 8.424], [1.738, 9.137, 7.5], [0.218, 5.172, 9.625], [1.294, 8.436, 12.6], [5.906, 3.972, 10.444], [5.468, 3.281, 12.991], [5.29, 0.079, 11.58], [0.465, 4.179, 5.835], [3.65, 2.209, 5.558], [1.624, 3.732, 15.547], [7.365, 10.107, 23.641], [2.117, 3.096, 23.658], [2.3, 8.273, 19.683], [2.117, 10.101, 23.646], [4.56, 6.593, 23.707], [4.818, 10.398, 18.413], [5.989, 3.096, 22.167], [9.804, 3.1, 23.704], [7.364, 3.104, 23.634], [0.744, 10.102, 22.174], [9.806, 6.603, 23.698], [6.112, 2.299, 15.936], [3.253, 5.895, 14.907], [0.829, 10.169, 20.053], [4.096, 4.188, 19.274], [7.737, 4.666, 19.443], [0.075, 6.64, 17.841], [2.117, 6.603, 23.657], [4.56, 3.091, 23.702], [0.746, 3.103, 22.183], [2.47, 5.059, 19.582], [8.66, 0.922, 17.641], [10.13, 4.851, 21.889], [7.688, 1.408, 19.609], [2.153, 8.349, 21.694], [3.773, 1.692, 18.532], [6.122, 10.011, 20.064], [6.326, 3.062, 20.004], [7.401, 8.351, 21.689], [9.19, 8.161, 15.339], [10.128, 8.352, 21.883], [3.366, 9.98, 19.681], [2.156, 4.854, 21.701], [8.659, 8.352, 23.271], [3.409, 1.344, 23.28], [10.05, 9.962, 18.35], [8.679, 10.091, 19.838], [7.403, 4.859, 21.685], [2.096, 1.312, 19.534], [4.56, 10.094, 23.705], [3.519, 6.815, 19.567], [9.806, 10.102, 23.697], [8.656, 1.351, 23.268], [7.4, 1.352, 21.683], [2.188, 8.08, 15.694], [8.875, 2.927, 19.495], [10.128, 1.354, 21.884], [4.873, 1.344, 21.883], [10.182, 6.58, 15.92], [1.914, 5.431, 17.521], [4.878, 4.848, 21.892], [3.409, 8.343, 23.28], [1.099, 0.864, 17.755], [7.401, 8.423, 19.537], [8.656, 4.851, 23.272], [1.828, 9.926, 16.239], [5.99, 10.097, 22.172], [1.377, 3.156, 19.867], [3.787, 10.194, 16.694], [2.104, 0.143, 14.395], [2.153, 1.356, 21.695], [4.877, 8.345, 21.889], [0.907, 6.637, 19.955], [7.366, 6.602, 23.651], [1.181, 8.559, 18.012], [0.747, 6.602, 22.18], [5.995, 6.598, 22.177], [3.412, 4.844, 23.285], [5.202, 3.168, 18.044], [9.057, 8.105, 18.257], [6.28, 1.282, 18.119], [6.77, 4.417, 17.713], [10.207, 9.67, 16.188], [10.261, 2.985, 16.97], [3.633, 8.443, 13.544], [6.072, 8.694, 17.886], [6.359, 10.301, 12.724], [6.867, 6.556, 19.926], [4.289, 5.95, 10.695], [8.935, 8.617, 13.532], [4.733, 0.842, 14.537], [8.896, 0.459, 12.922], [9.395, 5.231, 18.418], [8.665, 1.713, 15.098], [3.296, 4.451, 11.964], [7.48, 1.178, 16.249], [6.694, 10.027, 15.767], [6.175, 4.63, 15.22], [7.536, 8.21, 11.466], [2.408, 9.78, 12.874]]}, "structure_after_r2SCAN": {"cell_angstrom": [10.5, 10.5, 29.0], "elements": "Si O O Si O O O O O O O O O O Si O O O O Si O Si O Si O O O Si O O Si O Si Si O O O O O Si O O Si Si Si Si Si O O O O O O Si Si O O O Si Si Si Si O O O O O O Si Si O O O O Hf O O Hf Hf O O Hf O O O O O Hf Hf O O Hf Hf O O Hf O O O O O Hf O O O Hf Hf Hf O O Hf O O O Hf O O O O O O O O Hf O Hf Hf Hf Hf O O O O O O O O Hf Hf Hf Hf O O O O Sr O O O O O O Sr Sr O O Sr Ge O Sr Sr Ge", "tags": "100111110011010010000000101011011001100100010100000110010011110011111001221221222221111112221121211121212221121212221122112211212111221212221111111111111111111111", "positions_angstrom": [[5.553, 5.469, 9.952], [6.033, 1.217, 6.33], [3.886, 8.082, 8.646], [3.851, 7.66, 14.528], [10.498, 2.352, 11.251], [9.907, 7.26, 11.08], [0.097, 0.704, 9.196], [6.541, 6.614, 10.422], [4.447, 2.524, 8.056], [1.002, 2.716, 5.293], [5.308, 8.034, 15.187], [7.872, 2.506, 11.739], [8.086, 0.843, 8.015], [1.637, 7.998, 9.896], [3.244, 1.565, 8.586], [6.092, 9.52, 7.862], [1.275, 5.995, 11.782], [9.304, 9.105, 8.064], [6.905, 5.936, 6.058], [1.547, 9.244, 5.897], [5.449, 5.414, 8.309], [9.769, 4.477, 8.525], [0.288, 3.91, 7.425], [2.596, 6.413, 6.02], [7.702, 7.36, 15.636], [10.462, 9.365, 5.617], [8.588, 10.23, 10.455], [6.982, 0.121, 7.032], [4.569, 4.188, 16.173], [5.617, 1.599, 10.705], [2.14, 1.703, 5.908], [9.332, 4.622, 11.779], [3.138, 4.854, 15.747], [4.805, 9.402, 8.833], [7.857, 9.764, 5.964], [8.962, 3.361, 9.385], [1.246, 0.217, 11.65], [8.753, 5.523, 7.835], [1.642, 5.239, 5.422], [6.253, 2.91, 11.428], [5.622, 3.816, 6.157], [9.032, 7.354, 6.001], [8.516, 5.862, 6.271], [6.636, 8.513, 15.95], [4.952, 2.414, 6.506], [0.97, 1.243, 10.444], [9.152, 8.893, 6.429], [4.192, 6.049, 6.0], [2.104, 0.169, 5.356], [2.278, 7.878, 5.315], [9.487, 4.816, 5.41], [2.423, 1.879, 9.985], [3.849, 0.367, 12.035], [5.515, 5.344, 6.673], [2.284, 7.912, 8.397], [5.355, 9.483, 10.358], [2.138, 6.531, 7.575], [2.01, 1.713, 7.544], [9.121, 10.472, 8.981], [1.031, 7.611, 11.326], [10.316, 5.677, 11.086], [9.116, 3.191, 10.974], [3.814, 0.082, 8.424], [1.738, 9.137, 7.5], [0.202, 5.204, 9.616], [1.376, 8.474, 12.595], [6.376, 4.054, 10.35], [5.521, 3.242, 12.841], [5.367, 0.179, 11.447], [0.465, 4.179, 5.835], [3.65, 2.209, 5.558], [2.155, 3.841, 15.013], [7.806, 10.136, 23.318], [2.558, 3.125, 23.335], [2.715, 8.295, 19.365], [2.558, 10.13, 23.323], [5.002, 6.622, 23.384], [5.236, 10.438, 18.116], [6.431, 3.125, 21.844], [10.246, 3.129, 23.381], [7.806, 3.132, 23.311], [1.186, 10.13, 21.851], [10.247, 6.632, 23.375], [6.393, 2.283, 15.672], [3.705, 5.993, 14.582], [1.252, 10.212, 19.745], [4.539, 4.283, 18.89], [8.184, 4.699, 19.11], [0.489, 6.678, 17.494], [2.558, 6.632, 23.334], [5.002, 3.12, 23.379], [1.188, 3.131, 21.86], [2.889, 5.078, 19.241], [9.163, 1.056, 17.4], [10.571, 4.88, 21.566], [8.155, 1.472, 19.319], [2.594, 8.378, 21.371], [4.266, 1.745, 18.303], [6.54, 10.049, 19.746], [6.746, 3.08, 19.662], [7.843, 8.379, 21.366], [9.455, 8.267, 15.151], [10.569, 8.381, 21.56], [3.78, 10.0, 19.359], [2.597, 4.882, 21.378], [9.101, 8.38, 22.948], [3.85, 1.372, 22.956], [10.457, 10.022, 18.06], [9.082, 10.11, 19.536], [7.844, 4.888, 21.362], [2.54, 1.343, 19.219], [5.001, 10.122, 23.382], [3.926, 6.848, 19.218], [10.247, 10.13, 23.374], [9.097, 1.38, 22.945], [7.841, 1.381, 21.36], [2.646, 8.108, 15.47], [9.327, 3.004, 19.327], [10.57, 1.383, 21.561], [5.314, 1.373, 21.56], [10.553, 6.697, 15.598], [2.311, 5.412, 17.148], [5.32, 4.876, 21.569], [3.85, 8.372, 22.957], [1.541, 0.926, 17.469], [7.801, 8.458, 19.197], [9.098, 4.88, 22.948], [2.216, 9.932, 16.007], [6.432, 10.126, 21.849], [1.837, 3.19, 19.554], [4.182, 10.292, 16.418], [2.359, 0.194, 14.203], [2.594, 1.385, 21.372], [5.318, 8.374, 21.566], [1.33, 6.663, 19.626], [7.808, 6.631, 23.328], [1.566, 8.59, 17.717], [1.188, 6.631, 21.857], [6.437, 6.626, 21.854], [3.853, 4.873, 22.962], [5.64, 3.213, 17.693], [9.442, 8.152, 17.907], [6.781, 1.275, 17.77], [7.274, 4.358, 17.372], [10.592, 9.754, 15.924], [10.699, 3.034, 16.554], [3.827, 8.488, 13.143], [6.418, 8.705, 17.57], [6.406, 10.43, 12.633], [7.314, 6.585, 19.596], [4.126, 5.371, 10.673], [9.112, 8.687, 13.369], [4.885, 1.042, 14.294], [9.069, 0.515, 12.809], [9.832, 5.247, 18.061], [8.954, 1.973, 14.949], [3.126, 4.378, 12.38], [7.83, 1.245, 16.076], [7.377, 9.981, 15.542], [6.682, 4.516, 14.788], [7.55, 8.309, 11.431], [2.541, 9.828, 12.66]]}, "run_times": ["melt and quench of 2 cells with the learned potential PET-MAD, 64 runs (162 atoms): 2,434 to 6,188 s each on 4 vCPUs (AMD EPYC, Intel Xeon).", "r²SCAN relaxation, 128 runs (162 atoms): 106 to 1,242 s each on 16 vCPUs (AMD EPYC, Intel Xeon).", "HSE06 single point, 4 runs (162 atoms): 413 to 866 s each on 16 vCPUs (AMD EPYC, Intel Xeon)."]}